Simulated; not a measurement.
{"formula": "HfSnO4", "space_group": "Cmmm", "property": "point defect", "of": {"defect": "Sn on Hf's site"}, "method": {"name": "DD-RSH-CAM supercell at one k-point, with the atoms held where r²SCAN left them after a search in PBEsol, and corrected for its size", "program": "VASP 6.6.1, with our DFT code for the band gap and the permittivities, and pydefect 0.10.1 for the correction", "known_error": "This sort of defect wasn't checked systematically, but donors' levels deeper than 0.1 eV were 0.4 eV from measured ones on average, and anion vacancies' 0.2 eV."}, "notes": ["Charges from +2 to −2 were calculated, in a supercell of 72 atoms whose images lie 9.6 Å apart. There, at one mean-value k-point, away from Γ, VASP relaxed 16 defect structures with PBEsol, and then, with r²SCAN, the best at each charge that the defect held. A relaxation stops, often at its first step in the second functional, once it is predicted to gain under 4 meV more in the first or 8 meV in the second, and that gain is counted. One that runs out of steps may have up to 50 meV left. The size correction (after Kumagai and Oba) uses a static permittivity of 14.2 to 17.7 by axis.", "VASP then ran DD-RSH-CAM on three of the defect's structures and on the perfect cell, with the atoms held. Those are the states that were stable in r²SCAN or might become so, and the hybrid hasn't tested any other charge. The valence-band top is the perfect cell's highest level, moved by r²SCAN's step from its k-point to the true top, and the gap of 5.4 eV is DD-RSH-CAM's by our DFT code. These values leave out spin–orbit coupling, which hardly changes the ground state's gap. DD-RSH-CAM's share of exact exchange falls from 100% at short range to 24% at long range, which is the inverse of the crystal's electronic permittivity, and is half way between at 0.3 Å. Where a band edge is made of d levels whose shell isn't full, DD-RSH-CAM's gap can be far too wide: by 1 to 3 eV in the monoxides from MnO to NiO (Liu et al., 2020, J. Phys.: Condens. Matter 32, 015502). In our tests it is 0.7 eV too wide in TiO₂, whose shell is empty, and in LiCoO₂, whose cobalt has no moment, it is 6.5 eV where HSE06 gives 4.2.", "An electron that might trap itself beside it wasn't sought. Only the nearest neighbours are listed, so longer bonds may be left out.", "The remaining notes are on the crystal's structure and ground state.", "The gap in r²SCAN is typically 20 to 30% too narrow, by our tests."], "caution": "Some of these results are doubtful; see the notes after them.", "values": {"host_band_gap_eV": 5.41, "stable_charges": null, "transition_levels": [{"charges": "+1/0", "above_valence_band_eV": null, "below_conduction_band_eV": null}]}, "structure": {"cell": {"a": 6.779, "b": 6.831, "c": 3.201}, "sites": [["Hf", "2a", 0, 0, 0], ["Sn", "2c", 0.5, 0, 0.5], ["O", "4h", 0.1957, 0, 0.5], ["O", "4i", 0, 0.3062, 0]], "relaxed_in": "r²SCAN", "starting_structure": "a calculated one, made by putting other elements into a structure from the Materials Project or the Crystallography Open Database and relaxing it with the learned potential PET-OMat"}, "ground_state": {"method": "r²SCAN", "program": "our DFT code", "energy_above_hull_meV_per_atom": 26, "magnetic_order": "none"}, "notes_on_the_results": {"notes": ["The study in r²SCAN has these doubts. A hole traps itself beside it by 0.27 eV, and in the perfect crystal by 0.29 eV, so the defect hardly binds it, and the energy and levels at a charge of +1 aren't counted. The hybrid ran only on its structures, so a level beside a charge of +1 isn't settled here either.", "As the Fermi level rises through the gap, the defect's charge seems to go from +1 to 0. (+1/0) isn't settled, and came out 1.05 eV above the valence-band top and 4.36 eV below the conduction-band bottom. No negative state was found to be stable in the gap.", "Counting from the valence-band top, the study from r²SCAN's energies, in HSE06's gap of 4.1 eV, has (+1/0) at 0.27 eV. That puts (+1/0) 3.84 eV below HSE06's conduction-band bottom. That study's energy at a charge of +1 isn't plain r²SCAN's, whose self-interaction tends to spread a carrier. The trapped hole's energy is taken from its orbital, as calculated in the same structure without that carrier. Not all of that study's levels are settled.", "At a charge of 0, it has 6 O at 2.08 Å, where Hf had 6 O at 2.08 Å. At a charge of +1, with one unpaired electron and 82% of the atoms' spin on one O, it has 6 O at 2.03 to 2.16 Å, where Hf had 6 O at 2.08 Å.", "At a charge of +1, DD-RSH-CAM leaves a force of 1.1 eV/Å, net of any in the perfect cell, on an atom, so that state might gain up to some tenths of an eV by relaxing."]}, "run_times": {"this_property": ["Our DFT code, r²SCAN DFPT permittivity and Born charges with their ground state (6 atoms, 128 k-points, further k-points of its own for the field's response): 17 s on 4 vCPUs (Intel Xeon Platinum 8488C).", "Our DFT code, RPA@r²SCAN dielectric matrix at one q-point with its ground state (6 atoms, 8 k-points, 665 empty bands, 150 eV screening cutoff): 9 s on 4 vCPUs (AMD EPYC).", "Our DFT code, DD-RSH-CAM single point (6 atoms, 64 k-points): 15 s on 16 vCPUs (AMD EPYC).", "Our DFT code, r²SCAN single point (6 atoms, 128 k-points): 15 s on 4 vCPUs (AMD EPYC 7R43).", "Our DFT code, HSE06 single point (6 atoms, 64 k-points): 5 s on 16 vCPUs (AMD EPYC).", "Our DFT code, r²SCAN single point with band energies (6 atoms, 250 k-points, bands at 4 k-points): 7 s on 4 vCPUs (Intel Xeon Platinum 8488C).", "Our DFT code, r²SCAN DFPT Γ-point phonons, permittivity and Born charges with their ground state (6 atoms, 128 k-points, further k-points of its own for the field's response): 26 s on 4 vCPUs (Intel Xeon 6975P-C).", "pydefect, finite-size charge corrections, 19 runs: 2 to 4 s each on 4 vCPUs, summing to 55 s.", "Its runs, timed or not, include those on the perfect crystal, and the semilocal search for the defect's structures."]}}